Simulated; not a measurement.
{"material": "amorphous Co₈₂B₁₃Fe₅", "nominal_atomic_percent": {"B": 13.0, "Co": 82.0, "Fe": 5.0}, "how_its_cells_were_made": "The learned potential PET-OMat-S 1.0 cooled 4 melts of about 100 atoms (starting temperature 2600 to 2700 K) at 70 to 74 K/ps, with its pressure corrected to DFT's, to 45% of their starting temperature, and then to 300 K in a few ps. VASP, in r²SCAN at one k-point, with collinear spin from a ferromagnetic start, then relaxed each glass's atoms and volume at 0 K. So fast a quench leaves more disorder than a real glass has, and the composition may really crystallise or unmix.", "cell": "Number 4 of 4. One cell's values scatter about the glass's.", "atoms_in_the_cell": {"B": 13, "Co": 83, "Fe": 5}, "structure": {"method": "A learned potential's quench, relaxed in r²SCAN by VASP.", "cubic_cell_side_angstrom": 10.111, "positions_angstrom": {"B": [[3.7, 2.47, 2.6], [7.94, 9.43, 5.74], [0.68, 2.1, 3.04], [5.4, 8.39, 7.48], [5.02, 9.72, 0.09], [3.65, 3.23, 6.51], [2.2, 10.07, 1.53], [6.96, 5.97, 6.57], [9.65, 6.98, 7.77], [3.7, 7.26, 0.37], [1.78, 1.8, 9.09], [8.02, 3.73, 8.59], [8.57, 10.07, 2.17]], "Co": [[7.47, 1.53, 5.47], [5.71, 3.75, 8.73], [2.54, 0.21, 7.85], [0.71, 0.35, 10.06], [9.57, 0.27, 5.02], [7.46, 7.87, 7.26], [2.84, 4.94, 5.69], [5.57, 7.72, 3.27], [3.49, 1.11, 5.86], [0.46, 0.24, 2.53], [9.48, 4.2, 0.07], [5.01, 0.37, 7.86], [1.3, 5.73, 7.34], [8.34, 0.12, 7.49], [3.26, 7.28, 4.71], [7.16, 1.88, 8.04], [9.6, 8.75, 8.81], [7.76, 7.67, 2.48], [6.05, 5.57, 2.22], [1.84, 2.08, 1.34], [1.91, 5.63, 3.54], [6.96, 5.04, 0.15], [2.08, 3.36, 3.56], [8.65, 3.83, 4.64], [4.47, 5.29, 0.23], [3.66, 8.88, 6.45], [8.78, 5.96, 1.41], [9.65, 2.1, 8.85], [5.22, 4.8, 6.33], [5.66, 3.29, 1.46], [1.99, 8.49, 3.03], [4.62, 5.5, 4.17], [3.62, 6.71, 7.15], [3.75, 2.23, 8.26], [9.41, 2.35, 6.42], [7.6, 2.72, 0.1], [3.23, 0.55, 10.0], [7.36, 9.8, 3.78], [9.74, 8.42, 3.7], [6.36, 3.37, 4.02], [9.69, 8.43, 6.32], [7.06, 1.55, 2.06], [8.27, 0.35, 0.01], [6.56, 9.17, 9.02], [1.06, 6.93, 5.32], [3.85, 4.4, 2.36], [2.48, 6.29, 9.32], [4.2, 9.34, 4.13], [4.66, 0.99, 1.82], [3.53, 4.58, 8.11], [3.68, 3.0, 0.29], [7.73, 7.66, 4.86], [4.0, 8.47, 8.96], [7.41, 3.92, 6.62], [9.51, 2.02, 1.24], [1.87, 4.78, 1.17], [1.7, 9.4, 5.24], [7.89, 3.92, 2.25], [1.71, 2.84, 7.09], [8.09, 5.74, 8.34], [5.69, 7.37, 0.7], [3.93, 8.92, 1.55], [1.83, 8.34, 0.35], [8.83, 1.84, 3.5], [5.52, 2.34, 6.43], [7.03, 5.56, 4.43], [0.18, 6.44, 9.62], [0.65, 4.3, 5.28], [0.81, 6.78, 1.91], [5.7, 1.45, 9.86], [7.88, 7.49, 9.93], [3.57, 6.7, 2.25], [1.53, 3.83, 9.22], [6.53, 9.46, 1.47], [9.42, 6.02, 3.73], [5.98, 9.67, 5.9], [2.71, 0.88, 3.39], [9.77, 4.23, 7.66], [9.57, 8.53, 1.08], [0.07, 4.07, 2.56], [4.1, 3.12, 4.56], [1.21, 1.75, 5.07], [0.48, 0.46, 7.28]], "Fe": [[5.43, 1.21, 4.02], [5.67, 6.42, 8.41], [9.02, 5.95, 6.08], [1.58, 8.1, 7.8], [5.48, 7.23, 5.68]]}}, "density": {"method": "The volume that VASP's r²SCAN gave after the learned potential's quench.", "known_error": "Against 31 measured amorphous metals it was 3% high on average, and its root-mean-square error in a change was 9%.", "g_per_cm3": 8.53}}